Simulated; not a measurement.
{"formula": "Cs4KLiGa2F12", "space_group": "R-3m", "property": "electric field gradients and quadrupole couplings", "method": {"name": "r²SCAN", "program": "dft", "known_error": "In our tests on 74 crystals, 83 quadrupole couplings of various elements lay typically 10% from the measured ones, and within 25% four times in five, though small ones can be far off."}, "notes": ["The gradients are for atoms at rest. Vzz is the tensor's principal value of largest size. A coupling is the size of eQVzz/h, for the isotope's tabulated quadrupole moment Q (Stone, IAEA, INDC(NDS)-0833, 2021). A site's number counts its element's sites in the structure's order.", "The remaining notes are on the crystal's structure and ground state.", "The gap of a halide in r²SCAN is typically 25 to 35% too narrow, by our tests."], "structure": {"cell": {"a": 6.311, "c": 30.552}, "sites": [["Cs", "6c", 0, 0, 0.1331], ["Cs", "6c", 0, 0, 0.2862], ["K", "3a", 0, 0, 0], ["Li", "3b", 0, 0, 0.5], ["Ga", "6c", 0, 0, 0.416], ["F", "18h", 0.1369, 0.8631, 0.4556], ["F", "18h", 0.143, 0.857, 0.6181]], "relaxed_in": "r²SCAN", "starting_structure": "a calculated one from the Materials Project"}, "values": {"sites": {"Cs1": {"Vzz_1e21_V_per_m2": 3.96, "asymmetry": 0.0, "isotope": "133Cs", "quadrupole_coupling_size_MHz": 0.329, "highest_NQR_line_MHz": 0.07}, "Cs2": {"Vzz_1e21_V_per_m2": 0.96, "asymmetry": 0.0, "isotope": "133Cs", "quadrupole_coupling_size_MHz": 0.08, "highest_NQR_line_MHz": 0.017}, "K": {"Vzz_1e21_V_per_m2": -0.147, "asymmetry": 0.0, "isotope": "39K", "quadrupole_coupling_size_MHz": 0.214, "highest_NQR_line_MHz": 0.107}, "Li": {"Vzz_1e21_V_per_m2": 0.088, "asymmetry": 0.0, "isotope": "7Li", "quadrupole_coupling_size_MHz": 0.085, "highest_NQR_line_MHz": 0.042}, "Ga": {"Vzz_1e21_V_per_m2": -0.56, "asymmetry": 0.0, "Vzz_axis": "along c", "isotope": "69Ga", "quadrupole_coupling_size_MHz": 2.33, "highest_NQR_line_MHz": 1.16}, "F1": {"Vzz_1e21_V_per_m2": 7.61, "asymmetry": 0.24}, "F2": {"Vzz_1e21_V_per_m2": 8.37, "asymmetry": 0.0}}}, "ground_state": {"method": "r²SCAN", "program": "dft", "energy_above_hull_meV_per_atom": 0, "magnetic_order": "none"}, "notes_on_the_results": {"notes": ["By Löwdin's projections, Ga's p orbital along the axis of Vzz holds 0.39 electrons, and the two across it 0.38 each on average. These counts move charge from anions to cations, so they compare only between sites with like neighbours, and to about 0.03 electron. In our tests an imbalance of under 0.2 electron followed the gradient poorly."]}, "run_times": {"this_property": ["r²SCAN single point with electric field gradients (20 atoms, 108 k-points): 16 s on 4 vCPUs (AMD EPYC).", "r²SCAN single point (20 atoms, 108 k-points): 23 s on 4 vCPUs (AMD EPYC).", "Together these used 2.6 vCPU-minutes."]}}